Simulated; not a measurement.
{"formula": "YRh2", "space_group": "Fd-3m", "property": "relaxed structure and ground state", "method": {"name": "revPBE+D3", "program": "dft", "in_general": "The crystal is relaxed with density functional theory in a plane-wave PAW code, using revPBE+D3, with spin. That is revPBE, a GGA functional, with the D3(BJ) correction for dispersion forces. DFT starts from a learned potential's guess (PET-MAD or PET-OMat) where that lies near the starting structure, and from the starting structure too where the guess goes far. A few collinear magnetic orders are tried wherever a moment survives, and the relaxation keeps the starting symmetry unless such an order lowers it. All this is at 0 K, for perfectly ordered crystals, without zero-point energy, spin–orbit coupling or a Hubbard U."}, "values": {"volume_Å3_per_atom": 17.12, "density_g_per_cm3": 9.53, "formation_energy_eV_per_atom": -0.717, "band_gap_eV": 0.0, "magnetic_order": "none"}, "structure": {"origin_choice": 2, "cell": {"a": 7.434}, "sites": [["Y", "8a", 0.125, 0.125, 0.125], ["Rh", "16d", 0.5, 0.5, 0.5]], "relaxed_in": "revPBE+D3", "starting_structure": "a measured one from the Crystallography Open Database", "before_relaxation": {"space_group": "Fd-3m", "origin_choice": 2, "cell": {"a": 7.488}, "sites": [["Y", "8a", 0.125, 0.125, 0.125], ["Rh", "16d", 0.5, 0.5, 0.5]]}}, "measured": ["Measured at an unlisted temperature: a = 7.488 Å (Transactions of the American Society for Metals 53, 479, 1961; COD 1537870). The relaxed volume is 2.1% smaller."], "notes_on_the_results": {"notes": ["Relaxed YRh₂: space group Fd-3m, 6 atoms in the primitive cell, 17.12 Å³ per atom, 9.53 g/cm³", "Neighbours: Y has 12 Rh at 3.08 Å and 4 Y at 3.22 Å. Rh has 6 Rh at 2.63 Å and 6 Y at 3.08 Å [icosahedron].", "Formation energy: −0.717 eV per atom, from hcp Y (space group P6_3/mmc) and fcc Rh (space group Fm-3m).", "Magnetism: no moments. No lower state came from starting with parallel spins.", "Band gap (revPBE+D3): none, so it is a metal. The density of states at the Fermi level, averaged over about 0.1 eV, is 0.49 per eV per atom."]}, "run_times": {"this_calculation": ["revPBE+D3 single point, 5 runs (6 atoms): from 11 s (5×5×5 k-mesh, spin-polarised) to 15 s (1,024 k-points) on 4 vCPUs (Intel Xeon), summing to 64 s.", "revPBE+D3 relaxation (6 atoms, 7×7×7 k-mesh, 5 steps): 17 s on 4 vCPUs (Intel Xeon).", "revPBE+D3 single point with band energies (6 atoms, 432 k-points, bands at 83 k-points): 17 s on 4 vCPUs (Intel Xeon).", "s-dftd3, D3 dispersion energies at several volumes (6 atoms): 1 s on 4 vCPUs (AMD EPYC).", "Together these used 6.6 vCPU-minutes."]}}